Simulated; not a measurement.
{"material": "amorphous Zn₇₃In₁₃Hf₉Sn₅ oxide", "family": "amorphous oxide semiconductors", "design": {"base": "Zn", "second": "Sn", "second_percent": 5, "third": "In", "third_percent": 13, "fourth": "Hf", "fourth_percent": 9}, "nominal_atomic_percent": {"Hf": 4.08, "In": 5.9, "O": 54.65, "Sn": 2.27, "Zn": 33.11}, "method": "One cell of this glass, which learned potentials quenched from the melt and DFT then relaxed. One cell's values scatter about the glass's. Springs kept the hot anions from pairing. So fast a quench leaves more disorder than a real glass has, and the composition may really crystallise or unmix. VASP then calculated the cells in r²SCAN+rVV10 at one k-point, without spin. A cell counts as relaxed if no force is over 0.15 eV/Å. A learned potential proposes how the ions follow a strain or a field, and directions in which it slides are pinned. That can leave one cell's modulus a fifth too high. The moduli are Voigt's averages, an upper bound. Neighbours are counted within 1.32 times the cation's usual distance to its three nearest anions, and their means are over the cations. The mean bond length averages each kind of bond's median. The formation energy is from the elements' crystals and molecules, whose runs had their own cutoff and k-meshes, with no correction. The electrons' responses are plain r²SCAN's. The spectrum is of independent electrons on a finer mesh, with the empty bands raised by HSE06's shift. Tauc's line is fitted where α is 30,000 to 200,000 per cm, and no gap is given where it ends well below the cells' lowest transitions. The index is at 633 nm, from ε∞ in a finite field, with that spectrum's dispersion.", "check_against_measurements": {"summary": "Against measurements on dense films and bulk glasses of oxides and oxynitrides, this method's mean error, and its root-mean-square error in a change, were: density 1% low and 5% (45 cases); Young's modulus 18% low and 21% (29 cases); index 1% high and 3% (34 cases); dielectric constant κ 3% low and 37% (76 cases); Tauc gap 13% low and 23% (31 cases, and 1 with no value). Over amorphous materials of all sorts, they were 1% high and 2% for 50 bond lengths, and 1% high and 13% for 53 coordination numbers. No formation energy or thermal conductivity was compared.", "properties": {"density": {"bar": "met", "least_change_taken_as_resolved": "12%"}, "Young's modulus": {"bar": "missed, with an error in a change of 21% (23% among films), against a bar of 11% and 64% for predicting no change", "least_change_taken_as_resolved": "26%"}, "refractive index": {"bar": "missed, with an error in a change of 4.1% among films, against a bar of 3.5% and 19% for predicting no change", "least_change_taken_as_resolved": "7%"}, "dielectric constant κ": {"bar": "missed, with an error in a change of 37% (45% among films), against a bar of 15% and 90% for predicting no change", "least_change_taken_as_resolved": "57%"}, "mean bond length": {"bar": "missed, with an error in a change of 2.7% among films, against a bar of 2% and 22% for predicting no change", "least_change_taken_as_resolved": "4%"}, "mean coordination number": {"bar": "missed, with an error in a change of 13% (15% among films), against a bar of 10% and 69% for predicting no change", "least_change_taken_as_resolved": "17%"}}}, "atoms_in_the_cell": {"Hf": 4, "In": 6, "O": 54, "Sn": 2, "Zn": 33}, "density_g_per_cm3": 6.297, "youngs_modulus_gpa": 107.264, "mean_coordination": 4.578, "mean_bond_length_angstrom": 2.033, "formation_energy_ev_per_atom": -1.855, "bulk_modulus_gpa": 111.799, "shear_modulus_gpa": 40.021, "failures": [], "structure_from_the_learned_potential": {"cubic_cell_side_angstrom": 10.734, "positions_angstrom": {"Hf": [[3.838, 2.073, 9.192], [8.455, 6.268, 3.821], [6.978, 8.603, 2.003], [5.153, 3.401, 1.084]], "In": [[10.421, 4.007, 4.855], [6.707, 1.329, 6.771], [10.157, 0.255, 6.005], [6.794, 0.428, 9.81], [10.0, 0.08, 0.545], [1.381, 2.768, 0.54]], "O": [[6.131, 2.997, 5.666], [10.188, 4.646, 8.544], [8.086, 6.703, 1.827], [8.905, 9.164, 1.364], [6.979, 5.418, 7.972], [6.138, 7.437, 0.095], [5.136, 7.844, 2.608], [3.206, 3.31, 1.454], [5.347, 0.706, 8.378], [3.749, 10.716, 2.698], [10.295, 7.192, 3.604], [7.271, 3.915, 0.403], [9.519, 2.179, 5.105], [0.406, 9.553, 9.903], [5.184, 1.574, 0.163], [4.943, 3.794, 9.652], [2.276, 3.563, 9.299], [6.589, 10.207, 3.319], [0.89, 9.906, 1.998], [9.534, 10.357, 4.067], [5.191, 0.325, 5.508], [2.421, 7.099, 2.063], [10.555, 8.96, 6.737], [2.582, 0.997, 10.317], [6.263, 10.118, 0.785], [3.775, 8.446, 5.093], [1.716, 7.012, 5.736], [8.768, 4.228, 3.244], [8.581, 1.495, 1.662], [2.698, 9.592, 7.842], [6.671, 5.466, 4.627], [0.245, 7.003, 0.441], [5.082, 5.389, 1.588], [7.61, 2.203, 8.541], [8.675, 7.417, 9.017], [9.356, 5.758, 5.739], [0.312, 1.29, 7.69], [10.429, 1.927, 10.398], [8.094, 10.585, 6.515], [1.053, 4.83, 3.603], [8.714, 10.554, 9.46], [2.921, 2.192, 4.17], [0.011, 4.361, 0.941], [3.238, 1.696, 7.369], [0.673, 1.852, 2.448], [5.894, 2.581, 2.83], [1.511, 0.053, 5.146], [5.306, 8.279, 7.958], [4.131, 5.517, 7.037], [3.319, 6.609, 9.892], [7.584, 8.031, 4.01], [3.446, 8.975, 0.175], [1.31, 3.736, 6.232], [3.654, 5.329, 4.245]], "Sn": [[4.13, 7.161, 0.926], [1.932, 0.526, 3.208]], "Zn": [[6.896, 5.75, 0.685], [0.067, 5.468, 10.072], [9.434, 1.632, 8.773], [2.074, 1.934, 5.927], [5.893, 4.846, 6.398], [0.638, 5.983, 2.129], [6.784, 0.927, 2.103], [1.493, 8.575, 0.581], [4.801, 9.666, 4.016], [9.607, 1.441, 3.306], [3.608, 5.059, 8.881], [2.668, 7.131, 3.969], [10.186, 8.959, 2.947], [7.748, 9.776, 4.83], [2.691, 3.927, 3.248], [6.931, 3.893, 9.161], [2.536, 5.194, 5.889], [3.665, 8.376, 9.029], [9.713, 9.063, 8.517], [10.567, 7.316, 5.643], [4.45, 7.394, 6.521], [5.237, 6.083, 3.533], [4.14, 10.663, 0.8], [9.061, 3.405, 1.234], [6.681, 7.336, 8.858], [0.776, 3.318, 8.062], [9.192, 7.632, 0.174], [7.191, 3.516, 4.094], [8.896, 5.761, 7.693], [1.911, 8.973, 6.164], [1.48, 0.08, 8.874], [4.8, 1.921, 4.445], [4.123, 10.582, 7.016]]}}, "structure_relaxed_by_dft": {"cubic_cell_side_angstrom": 10.712, "positions_angstrom": {"Hf": [[3.855, 2.081, 9.165], [8.432, 6.259, 3.815], [6.96, 8.59, 1.977], [5.167, 3.403, 1.097]], "In": [[10.396, 3.993, 4.842], [6.692, 1.318, 6.761], [10.128, 0.248, 5.977], [6.793, 0.417, 9.788], [9.986, 0.075, 0.542], [1.391, 2.765, 0.538]], "O": [[6.116, 2.987, 5.669], [10.16, 4.621, 8.52], [8.077, 6.693, 1.813], [8.886, 9.152, 1.368], [6.949, 5.423, 7.967], [6.121, 7.44, 0.098], [5.12, 7.842, 2.61], [3.211, 3.297, 1.45], [5.338, 0.696, 8.369], [3.746, 10.699, 2.686], [10.277, 7.172, 3.608], [7.254, 3.912, 0.412], [9.465, 2.178, 5.091], [0.408, 9.514, 9.883], [5.2, 1.591, 0.158], [4.938, 3.804, 9.643], [2.274, 3.557, 9.289], [6.583, 10.192, 3.295], [0.893, 9.894, 1.99], [9.503, 10.338, 4.049], [5.201, 0.304, 5.499], [2.408, 7.084, 2.072], [10.529, 8.941, 6.717], [2.616, 0.987, 10.287], [6.242, 10.093, 0.774], [3.741, 8.439, 5.077], [1.71, 6.979, 5.765], [8.749, 4.225, 3.23], [8.576, 1.505, 1.613], [2.676, 9.592, 7.831], [6.66, 5.455, 4.628], [0.245, 6.983, 0.434], [5.065, 5.389, 1.588], [7.603, 2.199, 8.522], [8.653, 7.4, 8.996], [9.325, 5.73, 5.723], [0.323, 1.284, 7.629], [10.519, 1.848, 10.306], [8.084, 10.558, 6.512], [1.05, 4.817, 3.592], [8.709, 10.53, 9.446], [2.909, 2.185, 4.169], [0.005, 4.337, 0.921], [3.282, 1.728, 7.328], [0.665, 1.861, 2.443], [5.897, 2.581, 2.839], [1.497, 0.042, 5.13], [5.28, 8.285, 7.933], [4.126, 5.507, 7.037], [3.291, 6.607, 9.881], [7.541, 8.009, 4.0], [3.44, 8.961, 0.188], [1.292, 3.716, 6.212], [3.651, 5.322, 4.253]], "Sn": [[4.113, 7.153, 0.933], [1.933, 0.534, 3.198]], "Zn": [[6.874, 5.749, 0.668], [0.076, 5.454, 10.037], [9.42, 1.629, 8.739], [2.052, 1.905, 5.931], [5.877, 4.837, 6.392], [0.641, 5.961, 2.111], [6.78, 0.938, 2.088], [1.494, 8.551, 0.582], [4.796, 9.631, 3.99], [9.567, 1.438, 3.283], [3.591, 5.058, 8.88], [2.633, 7.101, 3.981], [10.178, 8.936, 2.944], [7.716, 9.749, 4.825], [2.699, 3.924, 3.244], [6.915, 3.882, 9.141], [2.538, 5.154, 5.899], [3.638, 8.38, 9.018], [9.704, 9.033, 8.502], [10.541, 7.288, 5.647], [4.411, 7.382, 6.508], [5.23, 6.09, 3.539], [4.134, 10.661, 0.783], [9.02, 3.451, 1.288], [6.656, 7.332, 8.833], [0.782, 3.301, 8.047], [9.169, 7.607, 0.18], [7.182, 3.506, 4.106], [8.864, 5.739, 7.675], [1.894, 8.954, 6.163], [1.46, 0.1, 8.88], [4.786, 1.904, 4.443], [4.12, 10.547, 7.003]]}}, "run_times": ["melt and quench on the learned potential PET-MAD-S 1.6 (with VASP's single points, to correct its pressure), 6 runs (99 to 102 atoms): 2,003 to 3,907 s each on 16 vCPUs (AMD EPYC, Intel Xeon).", "r²SCAN+rVV10 relaxation in VASP, 6 runs (99 to 102 atoms): 840 to 13,480 s each on 16 vCPUs (AMD EPYC, Intel Xeon).", "r²SCAN response to a field in VASP, 4 runs (99 to 102 atoms): 1,230 to 3,120 s each on 16 vCPUs (AMD EPYC, Intel Xeon).", "r²SCAN+rVV10 force constants in VASP, 4 runs (99 to 102 atoms): 1,623 to 4,447 s each on 16 vCPUs (AMD EPYC, Intel Xeon).", "r²SCAN+rVV10 elastic constants in VASP, 6 runs (99 to 102 atoms): 2,605 to 6,439 s each on 16 vCPUs (AMD EPYC, Intel Xeon).", "HSE06 levels in VASP, 4 runs (99 to 102 atoms): 199 to 454 s each on 16 vCPUs (AMD EPYC, Intel Xeon).", "r²SCAN optical spectrum in VASP, 4 runs (99 to 102 atoms): 2,062 to 2,901 s each on 16 vCPUs (AMD EPYC)."]}